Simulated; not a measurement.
{"formula": "CuZn3Al12", "space_group": "P4/mmm", "property": "electric field gradients and quadrupole couplings", "method": {"name": "r²SCAN", "program": "dft", "known_error": "In our tests on 74 crystals, 83 quadrupole couplings of various elements lay typically 10% from the measured ones, and within 25% four times in five, though small ones can be far off."}, "caution": "Some of these results are doubtful; see the notes after them.", "structure": {"cell": {"a": 3.953, "c": 15.793}, "sites": [["Cu", "1a", 0, 0, 0], ["Zn", "1b", 0, 0, 0.5], ["Zn", "2g", 0, 0, 0.2485], ["Al", "1c", 0.5, 0.5, 0], ["Al", "1d", 0.5, 0.5, 0.5], ["Al", "2h", 0.5, 0.5, 0.247], ["Al", "4i", 0, 0.5, 0.1202], ["Al", "4i", 0, 0.5, 0.3741]], "relaxed_in": "r²SCAN", "starting_structure": "a calculated one from the Alexandria database"}, "values": {"sites": null}, "ground_state": {"method": "r²SCAN", "program": "dft", "energy_above_hull_meV_per_atom": 63, "magnetic_order": "none"}, "notes_on_the_results": {"notes": ["The gradients are for atoms at rest. Vzz is the tensor's principal value of largest size, in 10²¹ V/m², and η its asymmetry. C_Q is the size of eQVzz/h, for ⁶³Cu, which has spin 3/2 and Q = −220 mb (Stone, IAEA, INDC(NDS)-0833, 2021). A site's number counts its element's sites in the structure's order. None is given as a value, since a gradient at Cu didn't settle.", "The gradient at Cu didn't settle, since its Vzz of about +0.05 changes by 0.13 on a coarser mesh of k-points.", "Vzz at other sites: Zn1 +0.02, Zn2 +0.30, Al1 −0.56, Al2 −0.63, Al3 −0.49, Al4 −0.57, Al5 −0.59. Vzz at Zn is unsure, since it changes much with the k-points.", "At another element's site that isn't called unsure, a coarser mesh of k-points may change the gradient by up to a quarter, or by 0.04 × 10²¹ V/m² where it is small."]}, "run_times": {"this_property": ["r²SCAN single point with electric field gradients (16 atoms, 768 k-points): 9 s on 16 vCPUs (AMD EPYC).", "r²SCAN single point with electric field gradients (16 atoms, 392 k-points): 22 s on 4 vCPUs (AMD EPYC).", "Together these used 3.9 vCPU-minutes."]}}